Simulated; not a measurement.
{"formula": "C10H10FN2O2V", "space_group": "C2/c", "property": "relaxed structure and formation energy", "method": {"name": "r²SCAN+rVV10", "program": "dft", "known_error": "On molecular and organic crystals with hydrogen in our tests, none with a Hubbard U, it put 14 formation energies 0.1 eV per atom below their measured enthalpies, and made volumes 5% too small, on average. Its competing phases and elements may have used any of our builds. Put on one zero, their energies agreed within 0.13 meV per atom in nine of ten, but about one magnetic run in fifty ended in another state."}, "notes": ["The hull is built from a list of measured and predicted phases of these elements, in the same method. Most of those were relaxed by a learned potential and then loosely by DFT, which in a few left the potential's cell as it was.", "In our tests the cohesive energies of 22 transition metals missed by 0.4 eV per atom on average, and a compound carries its elements' errors in proportion.", "The formation energy leaves out zero-point energy, which matters with so much hydrogen.", "The cohesive energy is relative to free atoms, and not to free molecules.", "An organic compound can lie far above the hull and still keep, since its bonds change only over high barriers.", "The groups are judged by their atoms' distances, and leave out bonds to metals.", "A label such as H1 counts that element's sites, in the structure's order.", "Our list of phases has no other structure of this formula, so none was compared.", "In a crystal of molecules, the gap in r²SCAN+rVV10 was typically 35 to 45% narrower than by G₀W₀ in our tests."], "structure": {"cell": {"a": 11.916, "b": 10.805, "c": 7.842, "beta": 98.01}, "sites": [["N", "8f", 0.1674, 0.1207, 0.1853], ["H", "8f", 0.0329, 0.3963, 0.9451], ["H", "8f", 0.094, 0.2111, 0.7917], ["H", "8f", 0.137, 0.0525, 0.5778], ["H", "8f", 0.1697, 0.427, 0.507], ["H", "8f", 0.2108, 0.292, 0.2881], ["V", "4e", 0, 0.1438, 0.25], ["C", "8f", 0.1166, 0.3932, 0.9065], ["C", "8f", 0.1501, 0.2893, 0.8221], ["C", "8f", 0.193, 0.4897, 0.9434], ["C", "8f", 0.1995, 0.0205, 0.1037], ["C", "8f", 0.2415, 0.2139, 0.2218], ["O", "8f", 0.0454, 0.2279, 0.4165], ["F", "4e", 0, 0.9741, 0.25]], "relaxed_in": "r²SCAN+rVV10", "before_relaxation": {"source": "a measured one from the Crystallography Open Database", "space_group": "C2/c", "cell": {"a": 11.991, "b": 10.844, "c": 8.186, "beta": 97.7}, "sites": [["N", "8f", 0.1664, 0.1226, 0.1846], ["H", "8f", 0.0456, 0.3963, 0.9382], ["H", "8f", 0.1006, 0.2218, 0.7966], ["H", "8f", 0.1457, 0.042, 0.5778], ["H", "8f", 0.1747, 0.4421, 0.4997], ["H", "8f", 0.219, 0.2846, 0.2777], ["V", "4e", 0, 0.1431, 0.25], ["C", "8f", 0.1189, 0.3914, 0.9067], ["C", "8f", 0.1512, 0.2885, 0.8232], ["C", "8f", 0.1952, 0.4866, 0.9432], ["C", "8f", 0.198, 0.0233, 0.1037], ["C", "8f", 0.2411, 0.2145, 0.2202], ["O", "8f", 0.0455, 0.2282, 0.4086], ["F", "4e", 0, 0.973, 0.25]]}}, "values": {"formation_energy_eV_per_atom": -0.421, "energy_above_hull_meV_per_atom": 210, "cohesive_energy_eV_per_atom": 5.1, "band_gap_eV": 3.64, "gap_is_direct": false, "least_direct_gap_eV": 3.67, "density_g_per_cm3": 1.73, "volume_Å3_per_atom": 9.61, "magnetic_order": "none", "covalent_groups_of_non_metals_per_formula_unit": {"C5H5N": 2}, "dimensions_of_bonding": 0, "is_polar": false, "nearest_neighbours_Å": {"H–C": 1.08, "N–C": 1.34, "V–O": 1.62, "V–F": 1.83}, "neighbours": {"N": "2 C at 1.34 Å (119° apart) and 1 V at 2.14 Å", "H1, H2, H3, H4 and H5": "1 C at 1.08 Å", "V": "2 O at 1.62 Å (112° apart), 1 F at 1.83 Å and 2 N at 2.14 Å [distorted VO₂FN₂ trigonal bipyramid]", "C1, C2 and C3": "1 H at 1.08 Å and 2 C at 1.38 to 1.39 Å (C–C–C 119°)", "C4 and C5": "1 H at 1.08 Å, 1 N at 1.34 Å and 1 C at 1.38 to 1.39 Å (N–C–C 122 to 123°)", "O": "1 V at 1.62 Å", "F": "1 V at 1.83 Å"}, "lowest_mixture_of_other_formulas": [{"formula": "NH4F·NH3", "space_group": "Pca2_1", "share_of_atoms": 0.385, "formation_energy_eV_per_atom": -0.725, "structure_is_from": "the Materials Project"}, {"formula": "C", "share_of_atoms": 0.359}, {"formula": "CH4", "space_group": "I-43m", "share_of_atoms": 0.128, "formation_energy_eV_per_atom": -0.258, "structure_is_from": "the Materials Project"}, {"formula": "V3O5(OH)", "space_group": "P2_1/c", "share_of_atoms": 0.128, "formation_energy_eV_per_atom": -2.485, "structure_is_by_analogy": true}], "energy_above_that_mixture_meV_per_atom": 210}, "measured": ["Measured at 120 K: a = 11.991 Å, b = 10.844 Å, c = 8.186 Å and β = 97.70° (Davis et al., Dalton Transactions, 2008; COD 7004735). The relaxed volume is 5.2% smaller. In the measured cell, the relaxed fractional coordinates put every atom but H within 0.07 Å of its measured place, and every H within 0.19 Å. A measured place of H is often rough, above all where it was found with X-rays, which hardly see H and put it too near the atom that it is bonded to."], "notes_on_the_results": {"notes": ["DFT reaches this structure both by itself and after a learned potential has taken the relaxation's first steps. No distortion of lower symmetry was looked for, except any that an order of spins or orbitals brings, so the crystal may be unstable against one.", "Its volume ends 5% smaller than in the measured structure from which it began. The calculation leaves out thermal and zero-point expansion.", "The strongest bonds, judged by their lengths, form separate VC₁₀O₂N₂H₁₀F groups, and the shortest contact between those is H–H at 2.25 Å. Between atoms other than H it is C–O at 3.10 Å.", "The formation energy is relative to N₂ molecules, H₂ molecules, bcc V, graphite, O₂ molecules and F₂ molecules.", "No moments survive from a start with parallel spins.", "The band gap is indirect, from a point near k = (0, 0.44, 0) to a point near k = (0.52, 0, −0.09). The least direct gap lies at Γ. Here k is in the reciprocal axes of the conventional cell."]}, "run_times": {"relaxation_and_ground_state": ["The learned potential PET-OMat, first guess at the structure, which DFT may not use (52 atoms): 23 s on 4 vCPUs (AMD EPYC).", "r²SCAN+rVV10 single point, 2 runs (52 atoms, spin-polarised): 9 s (24 k-points) and 10 s (18 k-points) on 16 vCPUs (AMD EPYC).", "r²SCAN+rVV10 relaxation, 5 runs (52 atoms): from 10 s (24 k-points, 2 steps) to 27 s (18 k-points, 14 steps) on 16 vCPUs (AMD EPYC), summing to 83 s.", "r²SCAN+rVV10 single point with band energies, 2 runs (52 atoms, 24 k-points): 11 s (bands at 25 k-points) and 16 s (bands at 68 k-points) on 16 vCPUs (AMD EPYC).", "Together these used 36 vCPU-minutes."]}}